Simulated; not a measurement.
{"material": "amorphous C₆₃Si₂₁N₁₆ at 2.196 g/cm³", "nominal_atomic_percent": {"C": 63.0, "N": 16.0, "Si": 21.0}, "how_its_cells_were_made": "Learned potentials (NEPs) cooled 6 melts of about 100 atoms (starting temperature 3800 to 4400 K) at 33 to 150 K/ps, at the stated density. Of several coolings of each, the amorphous one of lowest energy was annealed by the learned potential PET-MAD. The amorphous ones were 4 from NEP89. VASP, in r²SCAN+rVV10 without spin, then relaxed each glass's atoms at 0 K. Springs hindered gas molecules from forming while it was hot. The density is an input. So fast a quench leaves far more dangling bonds than a real film has, and the composition may really crystallise or unmix.", "cell": "Number 2 of 4. One cell's values scatter about the glass's.", "atoms_in_the_cell": {"C": 63, "N": 16, "Si": 21}, "structure": {"method": "A learned potential's quench, last relaxed in r²SCAN+rVV10 by our DFT code.", "cubic_cell_side_angstrom": 10.59, "positions_angstrom": {"C": [[7.6, 7.8, 6.41], [9.09, 0.47, 3.1], [9.32, 7.27, 3.14], [4.81, 8.89, 3.01], [6.65, 7.68, 1.98], [5.11, 5.48, 6.35], [3.88, 1.0, 3.66], [8.59, 7.88, 10.53], [2.61, 7.96, 3.21], [5.14, 3.78, 2.9], [8.15, 6.66, 6.1], [9.71, 5.16, 8.05], [2.04, 10.56, 7.6], [9.27, 7.63, 9.28], [3.25, 8.94, 0.14], [6.14, 2.84, 2.6], [1.03, 1.2, 4.39], [7.61, 8.86, 1.97], [1.15, 8.24, 3.19], [6.41, 1.61, 3.42], [1.49, 1.93, 5.47], [8.88, 8.59, 2.89], [7.05, 2.89, 1.53], [9.29, 2.65, 7.28], [8.47, 5.65, 10.12], [3.53, 6.43, 10.31], [5.66, 10.01, 3.01], [8.52, 3.31, 9.5], [8.6, 6.03, 3.44], [1.54, 10.57, 3.83], [2.37, 0.66, 0.07], [9.58, 8.85, 8.61], [7.58, 0.76, 2.65], [0.61, 9.53, 3.4], [8.23, 1.1, 0.19], [5.33, 5.13, 2.37], [5.4, 7.67, 2.59], [8.09, 4.34, 10.38], [9.15, 3.71, 8.2], [9.69, 9.76, 3.14], [5.21, 0.7, 3.43], [3.46, 9.11, 3.31], [6.92, 10.04, 2.5], [1.67, 1.58, 0.51], [2.95, 10.44, 3.64], [3.42, 7.68, 0.13], [0.23, 7.13, 3.01], [8.62, 10.28, 10.5], [8.36, 1.93, 9.64], [8.28, 9.09, 0.58], [3.11, 10.14, 10.14], [7.71, 1.6, 1.38], [7.16, 4.13, 0.89], [4.64, 6.45, 2.7], [3.28, 6.67, 3.01], [10.39, 4.64, 5.23], [8.06, 6.67, 0.38], [9.25, 10.07, 9.21], [0.67, 5.86, 2.83], [7.02, 6.54, 1.27], [9.23, 6.18, 9.06], [6.44, 5.25, 1.47], [4.44, 5.28, 7.49]], "N": [[0.28, 7.53, 6.44], [1.82, 6.27, 8.25], [5.7, 5.7, 5.33], [7.63, 3.81, 5.1], [1.2, 9.6, 7.37], [1.09, 4.3, 10.19], [2.59, 4.1, 4.34], [7.04, 8.85, 6.66], [10.44, 3.23, 2.42], [4.86, 2.75, 5.51], [3.73, 2.2, 7.86], [6.64, 1.37, 6.37], [5.07, 10.54, 7.55], [2.55, 4.09, 1.57], [1.77, 3.7, 7.43], [3.36, 8.18, 7.81]], "Si": [[1.65, 7.8, 7.44], [3.56, 6.59, 8.45], [2.11, 1.81, 7.19], [2.31, 5.15, 2.95], [4.97, 1.58, 6.83], [1.39, 3.78, 5.56], [0.88, 4.83, 8.56], [8.78, 0.97, 8.12], [9.99, 4.76, 3.32], [1.06, 3.26, 1.08], [7.43, 5.55, 4.83], [9.88, 6.08, 6.36], [6.82, 10.45, 7.21], [10.07, 1.92, 3.61], [3.88, 2.95, 4.1], [3.5, 3.87, 8.21], [3.66, 9.85, 8.27], [6.53, 2.49, 5.09], [9.25, 3.18, 5.5], [10.11, 9.19, 6.82], [2.8, 4.71, 10.54]]}}, "density": {"method": "It's an input.", "g_per_cm3": 2.2}, "pressure": {"method": "The static pressure at that density, in r²SCAN+rVV10 by our DFT code.", "known_error": "It was within 1.5 GPa of VASP's in 19 films. It depends on the quench, and isn't a prediction of a deposited film's stress.", "gpa": -3.9}, "thermal_conductivity": {"method": "Calculated by the harmonic theory of Allen and Feldman, in r²SCAN+rVV10 without spin, by our plane-wave PAW DFT code. That relaxed the cell's atoms again at its volume, to 0.003 eV/Å, and found its force constants by perturbation theory, at 500 eV and the k-point (¼, ¼, ¼). They were interpolated to 4×4×4 wavevectors. The long-ranged forces of the Born charges are left out in this cell, where the filled and empty levels at that k-point, which may be a defect's, lie within 0.5 eV, and the levels there are smeared by 0.05 eV. A mode's diffusivity sums its couplings to the others by the heat flux, and we gave that sum's delta function a Gaussian's standard deviation of 2.1 meV, which is four spacings of the lower half of the modes. The modes have Bose–Einstein statistics, and the structure is frozen at every temperature. Anharmonicity, the long free paths of sound waves, any electrons' heat and a film's interfaces are left out.", "known_error": "It failed its check, and can read far too low. For 17 films of silicon nitride, silicon and carbon at room temperature, it gave a median 0.7 of the measured value, and 0.4 to 1.0 for eight in ten. It told them apart no better than one constant does. Hydrogenated silicon came out at a third of the measured value, and a bulk diamond-like carbon at under a tenth. Three carbon films read 0.8 to 1.5 at room temperature, and 0.4 to 0.9 at 100 K.", "cautions": ["Some of these results are doubtful; see the notes after them."], "at_300_k_w_per_m_k": 1.31, "along_x_y_and_z_at_300_k_w_per_m_k": [1.07, 2.18, 0.684], "by_temperature_w_per_m_k": {"100 K": 0.454, "150 K": 0.744, "200 K": 0.983, "250 K": 1.17, "300 K": 1.31, "400 K": 1.51, "500 K": 1.63, "600 K": 1.71}, "notes_on_the_results": {"cautions": ["In this cell, halving or doubling the Gaussian changes the value at 100 K by 14%."]}}, "notes_on_the_results": {"remarks": ["2 of the 6 melts ended with crystallites or stacked layers, and are left out."]}, "run_times": ["r²SCAN+rVV10 relaxation, perturbation theory and Allen–Feldman sums in our DFT code (100 atoms): 439 s on 16 vCPUs (AMD EPYC)."]}